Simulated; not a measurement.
{"formula": "Sr2MnSn2O8", "space_group": "C2/m", "property": "band gap", "method": {"name": "HSE06, without phonons or spin–orbit coupling, but for the values that name the coupling", "program": "dft", "known_error": "In our tests on 44 magnetic insulators of 3d metals, HSE06 missed the measured gap, mostly an edge of absorption, by 0.7 eV on average, and was usually too wide."}, "notes": ["Whether the gap is direct is judged in the zone of the magnetic cell, which is twice as large as the crystal's primitive cell and folds its bands.", "Excitations within a partly filled d shell can absorb light far below this gap.", "That is with the moments along c, and is only an estimate, since a magnet's band edges may be other states in the two methods.", "The remaining notes are on the crystal's structure and ground state.", "r²SCAN+U can choose the wrong magnetic order, or give one to a crystal that really has none."], "structure": {"cell": {"a": 11.774, "b": 6.432, "c": 5.103, "beta": 109.74}, "sites": [["Sr", "4i", 0.2796, 0, 0.8483], ["Mn", "2a", 0, 0, 0], ["Sn", "4h", 0, 0.2589, 0.5], ["O", "4i", 0.094, 0, 0.3918], ["O", "4i", 0.3873, 0, 0.5127], ["O", "8j", 0.0976, 0.2068, 0.9085]], "relaxed_in": "r²SCAN+U (U = 1.7 eV on Mn)", "starting_structure": "a calculated one from the Open Quantum Materials Database"}, "values": {"band_gap_eV": 4.16, "gap_type": "indirect", "least_direct_gap_eV": 4.24, "band_gap_with_spin_orbit_eV": 4.16, "sizes_of_the_largest_moments_within_atomic_spheres_μB": {"Mn": 2.7}}, "ground_state": {"method": "r²SCAN+U", "program": "dft", "energy_above_hull_meV_per_atom": 26, "band_gap_eV": 2.92, "band_gap_with_spin_orbit_eV": 2.91, "magnetic_order": "antiferromagnetic"}, "notes_on_the_results": {"notes": ["Spin–orbit coupling doesn't change the gap in r²SCAN+U on this structure, and so is taken not to change HSE06's."]}, "run_times": {"this_property": ["HSE06 single point with band energies (26 atoms, 3×3×3 k-mesh, bands at 8 k-points, spin-polarised): 56 s on 16 vCPUs (AMD EPYC)."]}}